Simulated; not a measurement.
{"formula": "Ni2SiO4", "space_group": "Fd-3m", "property": "relaxed structure and ground state", "method": {"name": "optB86b-vdW", "program": "VASP 6.6.1", "in_general": "The crystal is relaxed with density functional theory in VASP, a plane-wave PAW code, using optB86b-vdW, a nonlocal van der Waals functional, with spin. DFT starts from a learned potential's guess (PET-MAD or PET-OMat) where that lies near the starting structure, and from the starting structure too where the guess goes far. A few collinear magnetic orders are tried wherever a moment survives, and the relaxation keeps the starting symmetry unless such an order lowers it. All this is at 0 K, for perfectly ordered crystals, without zero-point energy, spin–orbit coupling or a Hubbard U. VASP gives the energies, forces and stresses, and our own optimiser moves the atoms and the cell, with the stress corrected for the finite cutoff.", "caveats": ["This functional's exchange is a GGA's, which makes a magnetic insulator's gap far too narrow, or closes it. In our test rev-vdW-DF2 gave NiCl₂ 1.0 eV, where HSE06 gave 4.2."]}, "notes": ["This functional's exchange is a GGA's, which makes a magnetic insulator's gap far too narrow, or closes it. In our test rev-vdW-DF2 gave NiCl₂ 1.0 eV, where HSE06 gave 4.2."], "structure": {"origin_choice": 2, "cell": {"a": 8.071}, "sites": [["Ni", "16c", 0, 0, 0], ["Si", "8b", 0.375, 0.375, 0.375], ["O", "32e", 0.2556, 0.2556, 0.2556]], "relaxed_in": "optB86b-vdW", "starting_structure": "a measured one from the Crystallography Open Database", "before_relaxation": {"space_group": "Fd-3m", "origin_choice": 2, "cell": {"a": 8.045}, "sites": [["Ni", "16c", 0, 0, 0], ["Si", "8b", 0.375, 0.375, 0.375], ["O", "32e", 0.2561, 0.2561, 0.2561]]}}, "values": {"volume_Å3_per_atom": 9.39, "density_g_per_cm3": 5.29, "formation_energy_eV_per_atom": -1.643, "band_gap_eV": 1.16, "least_direct_gap_eV": 1.22, "magnetic_order": "antiferromagnetic", "net_spin_moment_μB_per_formula_unit": 0.0, "largest_atomic_spin_moment_μB": 1.54}, "measured": ["Measured at 293 K: a = 8.045 Å (Yamanaka, Physics and Chemistry of Minerals, 1986; COD 9005817). That crystal was made under high pressure. The relaxed volume is 1.0% larger. In the measured cell, the relaxed fractional coordinates put every atom within 0.01 Å of its measured place."], "notes_on_the_results": {"notes": ["Relaxed Ni₂SiO₄: space group Fd-3m, 14 atoms in the primitive cell, 9.39 Å³ per atom, 5.29 g/cm³", "Neighbours: Ni has 6 O at 2.06 Å [NiO₆ octahedron]. Si has 4 O at 1.67 Å [SiO₄ tetrahedron]. O has 1 Si at 1.67 Å and 3 Ni at 2.06 Å. The shortest Ni–Ni distance is 2.85 Å, Ni–Si 3.35 Å and Si–Si 3.49 Å.", "Formation energy: −1.643 eV per atom, from ferromagnetic fcc Ni (space group Fm-3m), Si (space group Fd-3m) and O₂ molecules.", "Magnetism: antiferromagnetic, with no net moment. Spins are opposed in 1/3 of the Ni–Ni pairs at 2.85 Å. The spins form (100) layers 2.0 Å apart, two up and two down. The moments within atomic spheres, whose radii are about 0.4 of each atom's shortest bond and so grow with it, are Ni ±1.54; O ±0.15 and ±0.06 μB.", "This is the lowest state found from seven collinear starts. On the structure relaxed from parallel spins, rougher runs with fewer k-points give the states these energies in meV per Ni, by the share of Ni–Ni pairs that are opposed: this order (1/3 at 2.85 Å and 2/3 at 4.94 Å), −11.8; 1/4 at 2.85 Å and half at 4.94 Å, −8.5; 2/3 at 2.85 Å and 1/3 at 4.94 Å, −3.2; parallel, 0. With each relaxed and with the full k-points, this state lies 12.3 meV per Ni below parallel spins. The list leaves out further states, from +15.2 up.", "Band gap (optB86b-vdW): 1.16 eV, indirect. The least direct gap is 1.22 eV. That is in the zone of the magnetic cell, which is twice as large as the crystal's primitive cell and folds its bands."]}, "run_times": {"this_calculation": ["VASP, optB86b-vdW single point, 6 runs (14 atoms): from 38 s (4×4×4 k-mesh, light settings) to 2.5 min (6×6×6 k-mesh, spin-polarised) on 16 vCPUs, summing to 6.8 min.", "VASP, optB86b-vdW single point, 4 runs (28 atoms, spin-polarised): from 2.3 min (32 k-points, light settings) to 3.6 min (108 k-points) on 32 vCPUs, summing to 11 min.", "The learned potential PET-OMat, finite-difference Hessian to precondition DFT's relaxation, 2 runs: 8 s (14 atoms) and 9 s (28 atoms) on 4 vCPUs (AMD EPYC).", "VASP, optB86b-vdW relaxation (14 atoms, 4×4×4 k-mesh, spin-polarised, 6 steps): 5.0 min on 16 vCPUs (AMD EPYC).", "VASP, optB86b-vdW relaxation (28 atoms, 108 k-points, spin-polarised, 3 steps): 10 min on 32 vCPUs (AMD EPYC).", "VASP, optB86b-vdW single point with band energies (28 atoms, 108 k-points, bands at 56 k-points, spin-polarised): 10 min on 32 vCPUs (AMD EPYC).", "Together these used 20 vCPU-hours."]}}